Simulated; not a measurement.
{"formula": "Sm3ReO8", "space_group": "P2_1/c", "property": "effective masses", "method": {"name": "r²SCAN without spin–orbit coupling or phonons, as the bare bands' conductivity masses, averaged over each edge's carriers at 300 K", "program": "Our DFT code and BoltzTraP2 26.3.1"}, "notes": ["A carrier's mass is the harmonic mean over directions.", "The distance to the next band is the least at one k-point, among the states within 0.1 eV of the edge.", "Spin–orbit coupling on its heavy atoms can change the masses markedly.", "Real 4f levels, which are left out, can lie within the gap, and then take the place of a band edge.", "Coordinates of k are in the reciprocal axes of the conventional cell.", "The remaining notes are on the crystal's structure and ground state.", "Sm is calculated as trivalent, with its 4f electrons held in the core, so their moment and levels are left out. Its PAW file is pslibrary's, regenerated with an added f projector that was set by agreement with VASP.", "Sm's empty 4f level may really lie below the conduction band, and narrow the gap.", "The gap in r²SCAN is usually too narrow, unless a real 4f level lies inside it.", "The ground state's values with spin–orbit coupling are our DFT code's without it, plus the changes that VASP finds in r²SCAN, since our DFT code can't add it with our PAW files that hold 4f electrons in the core."], "caution": "Some of these results are doubtful; see the notes after them.", "values": {"electron_mass_mₑ": 2.8, "electron_masses_by_direction_mₑ": {"at 27° from [101]": 1.6, "along b": 2.5, "at 12° from [10−1]": 18}, "electron_density_of_states_mass_mₑ": 3.2, "effective_density_of_conduction_states_at_300_K_per_cm3": 1.4e+20, "conduction_bottom_at": "zone-boundary point k = (0.5, 0, 0)", "distance_to_the_next_conduction_band_eV": 0.02, "hole_mass_mₑ": 9.0, "hole_masses_by_direction_mₑ": {"at 2° from c": 7.2, "along b": 9.8, "at 2° from the normal to the bc plane": 11}, "hole_density_of_states_mass_mₑ": 8.6, "effective_density_of_valence_states_at_300_K_per_cm3": 6.3e+20, "valence_top_at": "Γ", "distance_to_the_next_valence_band_eV": 0.0}, "structure": {"cell": {"a": 7.341, "b": 6.1, "c": 14.688, "beta": 110.89}, "sites": [["Sm", "4e", 0.0966, 0.2402, 0.2011], ["Sm", "4e", 0.1614, 0.2017, 0.446], ["Sm", "4e", 0.3955, 0.6876, 0.3338], ["Re", "4e", 0.321, 0.7451, 0.0906], ["O", "4e", 0.0915, 0.6983, 0.9825], ["O", "4e", 0.1462, 0.0285, 0.8407], ["O", "4e", 0.1698, 0.6522, 0.1689], ["O", "4e", 0.1859, 0.5287, 0.827], ["O", "4e", 0.2515, 0.0415, 0.0957], ["O", "4e", 0.3769, 0.0486, 0.5896], ["O", "4e", 0.4714, 0.2043, 0.7895], ["O", "4e", 0.4745, 0.699, 0.5211]], "relaxed_in": "r²SCAN", "starting_structure": "a measured one from the Crystallography Open Database"}, "ground_state": {"method": "r²SCAN", "program": "our DFT code", "energy_above_hull_meV_per_atom": 0, "magnetic_order_without_4f_moments": "none"}, "notes_on_the_results": {"notes": ["The remaining notes are on the crystal's structure and ground state.", "Learned potentials relaxed some other structures of this formula and put them higher, and DFT didn't calculate them, so one may still be lower."], "on_the_method": {"known_error": "We have no test on bands as narrow as its holes', whose masses depend strongly on the functional, and whose real carriers often hop as small polarons."}}, "run_times": {"this_property": ["Our DFT code, r²SCAN single point with band energies, 6 runs (48 atoms, 18 k-points): from 15 s (bands at 21 k-points) to 2.3 min (bands at 320 k-points) on 16 vCPUs, summing to 7.5 min.", "BoltzTraP2, band interpolation and Boltzmann transport (48 atoms, 19 bands, 513 irreducible k-points): 26 s on 4 vCPUs (AMD EPYC).", "Together these used 2.0 vCPU-hours."]}}